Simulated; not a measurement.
{"formula": "CeRhSn", "space_group": "P-62m", "property": "a calculation that gave no result", "of": {"calculation": "magnetocrystalline anisotropy", "settings": {"functional": "r2SCAN", "self-consistent": false}}, "method": {"name": "magnetocrystalline anisotropy, for the crystal as relaxed in r²SCAN", "program": "dft"}, "notes": ["The remaining notes are on the crystal's structure and ground state.", "r²SCAN leaves the 4f electron of trivalent Ce at the Fermi level, which can make an insulator a metal. A partly filled 4f shell has several states in r²SCAN, and a calculation can end in one that is up to 0.1 eV per atom above the lowest.", "r²SCAN can give a metal moments that are too large, or that the real one lacks, and can choose the wrong order."], "caution": "The crystal's structure or ground state is in some doubt; see the notes after the results.", "structure": {"cell": {"a": 7.464, "c": 4.092}, "sites": [["Ce", "3f", 0.4153, 0, 0], ["Rh", "1a", 0, 0, 0], ["Rh", "2d", "1/3", "2/3", 0.5], ["Sn", "3g", 0.7501, 0, 0.5]], "relaxed_in": "r²SCAN", "starting_structure": "a calculated one from the Materials Project"}, "ground_state": {"method": "r²SCAN", "program": "dft", "energy_above_hull_meV_per_atom": 0, "magnetic_order": "antiferromagnetic", "kind_of_order_is_decided_in_this_method": false}, "notes_on_the_results": {"notes": ["The anisotropy is not settled, since the spins' response to spin–orbit coupling could not be solved.", "The remaining notes are on the crystal's structure and ground state.", "Learned potentials relaxed some other structures of this formula and put them higher, and DFT didn't calculate them, so one may still be lower.", "The magnetic order is undecided, since the lowest states are too close to rank with confidence.", "In its magnetic order, a distortion strains the crystal by up to 0.2% and shifts atoms by up to 0.06 Å, which is averaged out in the structure that is given."]}, "run_times": {"this_calculation": ["r²SCAN single point with force-theorem magnetic anisotropy, stopped by an error (18 atoms, 5×5×5 k-mesh, spin-polarised): 9.6 min on 16 vCPUs (AMD EPYC)."]}}